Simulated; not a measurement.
{"formula": "SrFe2Al3", "space_group": "Cmcm", "property": "plasma frequency and Fermi velocity", "method": {"name": "r²SCAN", "program": "The DFT code and BoltzTraP2 26.3.1", "known_error": "In our tests on 28 metals, its plasma frequencies missed the measured ones by 13% in the median and were mostly too high, most of all in the magnets Fe and FeSn, at 1.7 and 2.6 times the measured."}, "notes": ["BoltzTraP2 interpolated the bands from 1088 irreducible k-points. The sums over the Fermi surface are at 300 K, without spin–orbit coupling. The plasma frequency is Drude's, unscreened. All electrons are taken to have one mean free path λ, which isn't calculated. Correlations that make electrons heavier are left out.", "These are the figures of the magnetic order that is given, and can change much with that order.", "The remaining notes are on the crystal's structure and ground state.", "r²SCAN puts the magnetic metals Cr, Fe and Co too low in energy beside many of their compounds, so one that has been made can seem unstable, most of all where that element is among its competing phases.", "r²SCAN can give a metal moments that are too large, or that the real one lacks, and can choose the wrong order."], "values": {"plasma_frequency_eV": 1.48, "rms_fermi_velocity_1e5_m_per_s": 1.59, "resistivity_times_mean_free_path_1e-16_ohm_m2": 40.6, "lowest_plasma_frequency_eV": 0.97, "highest_plasma_frequency_eV": 1.88, "resistivity_times_mean_free_path_along_best_axis_1e-16_ohm_m2": 25.2, "resistivity_times_mean_free_path_along_worst_axis_1e-16_ohm_m2": 74.7}, "structure": {"cell": {"a": 10.476, "b": 8.371, "c": 5.1}, "sites": [["Sr", "4c", 0, 0.1613, 0.25], ["Fe", "8e", 0.2946, 0, 0], ["Al", "4c", 0, 0.5556, 0.25], ["Al", "8g", 0.2046, 0.7658, 0.25]], "relaxed_in": "r²SCAN", "starting_structure": "a guess, made by putting other elements into a known structure and scaling its cell"}, "ground_state": {"method": "r²SCAN", "program": "dft", "energy_above_hull_meV_per_atom": 53, "magnetic_order": "antiferromagnetic"}, "notes_on_the_results": {"notes": ["The plasma frequency is 1.88 eV along c, 1.45 along b and 0.97 along a, with a root mean square of 1.48. On their own k-mesh, these sums have 0.62 states per eV and atom at the Fermi level.", "The resistivity times λ is 25.2 × 10⁻¹⁶ Ω m² along c, 48.2 along b and 74.7 along a, with a harmonic mean of 40.6."]}, "run_times": {"this_property": ["r²SCAN single point with band energies, 8 runs (12 atoms, 432 k-points, spin-polarised): from 36 s (bands at 64 k-points) to 78 s (bands at 320 k-points) on 16 vCPUs (AMD EPYC), summing to 7.7 min.", "BoltzTraP2, band interpolation and Boltzmann transport, 4 runs (12 atoms, 12 bands): from 4 s (64 irreducible k-points) to 8 s (1,088 irreducible k-points) on 4 vCPUs, summing to 22 s.", "Together these used 2.1 vCPU-hours."]}}